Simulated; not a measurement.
{"formula": "HoHO", "space_group": "F-43m", "property": "lattice thermal conductivity", "of": {"temperature_K": 300}, "method": {"name": "the phonons' Boltzmann equation with three-phonon, four-phonon and isotope scattering, and wave-like tunnelling between branches, on forces from r²SCAN", "program": "Our DFT code, phono3py 4.13 and FourPhonon 1.3, with our own scripts for the force constants", "known_error": "In our test of r²SCAN near 300 K on 44 crystals that are bonded in three dimensions, it lay typically 13% above single crystals' measured values and 50% above polycrystals', and one in ten was off by a factor of 2. None of those was a metal or a magnet, or held hydrogen."}, "notes": ["The crystal is taken as perfectly ordered, and any mixing of its elements on one kind of site, as in a solid solution, would usually lower the conductivity, and greatly if their masses differ widely.", "The conductivity is a mean over directions, for the perfect lattice as it is at 0 K, whether or not that survives to this temperature.", "The force constants were fitted to the forces in 78 randomly displaced supercells, with Born charges found by perturbation theory in our DFT code with r²SCAN.", "The strongest bonds set the cubic forces' share, which says little of a loosely held atom.", "The carriers' medians are weighted by the heat that each mode carries, and that of the free path needn't be the product of the other two. These medians follow whichever modes still carry the heat, so more scattering can raise them.", "Branches are counted from the lowest at each wavevector.", "The phonons' mesh has 4,913 wavevectors, and a listed mode's share of the heat is that of all its equivalent wavevectors together. The modes nearest Γ also stand for the longer waves that the mesh misses, so their shares, and those of the lowest frequencies, depend on the mesh.", "The grains' walls are taken to scatter every phonon.", "The 4f levels of Ho, which scatter phonons and hold heat in a real crystal, are left out.", "Hydrogen's zero-point motion is large, and its effect on the force constants is left out. In our test, r²SCAN gave LiH 1.5 times its measured conductivity, and NaH 3 times a pressed pellet's.", "Wavevectors q are in the reciprocal axes of the conventional cell.", "Our tests of these vibrations against measurement had no crystal with a partly filled 4f shell in the core.", "The remaining notes are on the crystal's structure and ground state.", "Ho is calculated as trivalent, with its 4f electrons held in the core, so their moment and levels are left out. Its PAW file is pslibrary's, regenerated with an added f projector that was set by agreement with VASP.", "The gap in r²SCAN is usually too narrow, but the 4f levels that are left out, above all Pr's and Tb's, can really lie inside a wide gap, and make the real one narrower still."], "structure": {"cell": {"a": 5.232}, "sites": [["Ho", "4a", 0, 0, 0], ["O", "4c", 0.25, 0.25, 0.25], ["H", "4d", 0.75, 0.75, 0.75]], "relaxed_in": "r²SCAN", "starting_structure": "a calculated one from the Open Quantum Materials Database"}, "values": {"conductivity_W_per_m_K": 36, "isotopically_pure_conductivity_W_per_m_K": 36, "conductivity_in_100_nm_grains_W_per_m_K": 17, "frequency_below_which_heat_is_carried_in_100_nm_grains_cm-1": {"50%": 114, "90%": 180}, "percent_of_heat_by_the_lowest_three_branches_in_100_nm_grains": 91, "lattice_thermal_diffusivity_mm2_per_s": 17, "isochoric_heat_capacity_MJ_per_m3_K": 2.13, "heat_carriers": {"median_free_path_nm": 110, "median_speed_km_per_s": 3.0, "median_lifetime_ps": 29, "percent_of_heat_capacity_that_carries_half_the_heat": 2.3}, "frequency_below_which_heat_is_carried_cm-1": {"50%": 96, "90%": 150}, "percent_of_heat_by_frequency_cm-1": {"0 to 40": 19, "40 to 60": 14, "60 to 80": 7, "80 to 100": 12, "100 to 120": 17, "120 to 140": 15, "140 to 160": 8, "160 to 180": 2, "over 180": 5}, "percent_of_heat_by_branch": {"1": 19, "2": 38, "3": 39, "4": 0, "5": 0, "6": 3, "7 to 9": 0}, "modes_that_carry_the_most_heat": [{"branch": 3, "at": "q = (2/17, 0, 0)", "equivalent_wavevectors": 6, "frequency_cm-1": 41, "speed_km_per_s": 5.4, "lifetime_ps": 250, "percent_of_heat": 4.8}, {"branch": 2, "at": "q = (2/17, 2/17, 0)", "equivalent_wavevectors": 12, "frequency_cm-1": 34, "speed_km_per_s": 3.0, "lifetime_ps": 460, "percent_of_heat": 4.7}, {"branch": 2, "at": "q = (1/17, 1/17, 1/17)", "equivalent_wavevectors": 8, "frequency_cm-1": 21, "speed_km_per_s": 3.2, "lifetime_ps": 360, "percent_of_heat": 3.4}, {"branch": 1, "at": "q = (1/17, 1/17, 1/17)", "equivalent_wavevectors": 8, "frequency_cm-1": 21, "speed_km_per_s": 3.2, "lifetime_ps": 360, "percent_of_heat": 3.4}, {"branch": 3, "at": "q = (1/17, 1/17, 1/17)", "equivalent_wavevectors": 8, "frequency_cm-1": 35, "speed_km_per_s": 5.4, "lifetime_ps": 120, "percent_of_heat": 3.2}, {"branch": 3, "at": "q = (5/17, 3/17, 1/17)", "equivalent_wavevectors": 48, "frequency_cm-1": 112, "speed_km_per_s": 4.2, "lifetime_ps": 38, "percent_of_heat": 2.4}, {"branch": 3, "at": "q = (3/17, 1/17, 1/17)", "equivalent_wavevectors": 24, "frequency_cm-1": 67, "speed_km_per_s": 5.1, "lifetime_ps": 38, "percent_of_heat": 2.1}, {"branch": 3, "at": "q = (2/17, 2/17, 0)", "equivalent_wavevectors": 12, "frequency_cm-1": 57, "speed_km_per_s": 5.2, "lifetime_ps": 67, "percent_of_heat": 2.0}], "heat_capacity_weighted_anharmonic_linewidth_percent_of_frequency": 0.91, "cubic_forces_at_classical_thermal_displacements_percent_of_harmonic": 18, "four_phonon_percent_of_heat_carrying_phonons_scattering": 7, "tunnelling_percent_of_conductivity": 0}, "ground_state": {"method": "r²SCAN", "program": "our DFT code", "energy_above_hull_meV_per_atom": 0, "magnetic_order_without_4f_moments": "none"}, "notes_on_the_results": {"notes": ["The conductivity would be 9% higher without four-phonon scattering, and 2% lower in the relaxation-time approximation.", "Our own correction for the longest sound waves, which phono3py's mesh samples poorly, gives 9% of the conductivity.", "By the fitted force constants, the lowest optical mode at Γ is 338 cm⁻¹, with 88% of its kinetic energy on O; and the lowest mode of the waves that double the cell, at L, is 99 cm⁻¹, moving the atoms mostly across the wavevector, with 98% of its kinetic energy on Ho.", "A separate calculation of its harmonic spectrum, by frozen waves, found no imaginary mode at its own wavevectors."]}, "run_times": {"this_property": ["Drawing of randomly displaced supercells: 1 s on 4 vCPUs (AMD EPYC).", "Our DFT code, r²SCAN single point, 82 runs: from 6 s (24 atoms, 8 k-points) to 20 s (30 atoms, 3×3×3 k-mesh) on 4 vCPUs (AMD EPYC), summing to 15 min.", "Our DFT code, r²SCAN DFPT permittivity and Born charges with their ground state (3 atoms, 6×6×6 k-mesh, 6×6×6 k-mesh for the field's response in a reduced basis, 10×10×10 k-mesh for the sum of the electric susceptibility): 15 s on 4 vCPUs (AMD EPYC).", "phono3py and FourPhonon, phonon Boltzmann transport with three-phonon scattering and randomly sampled four-phonon processes, after a fit of force constants to given forces (3 atoms, 4,913 three-phonon q-points): 87 s on 16 vCPUs (AMD EPYC).", "Together these used 86 vCPU-minutes."]}}